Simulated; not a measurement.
{"fragment": "H", "formula": "H", "covered_by": "F*, 30 in the cell, or 18.9 a nm²", "face": "MnP-type RhSi(011)", "about": "Part of a network of reactions for the thermal atomic layer deposition of RhSi on itself. The slab was cut from the crystal at rev-vdW-DF2's lattice (a = 5.570, b = 3.107, c = 6.393 Å), and is 7.0 Å thick, with its lowest 50% of atoms held and Si outermost. In rev-vdW-DF2 it had the lowest surface energy of 38 endings of 9 low-index faces that aren't polar, each in its smallest cell, at chemical potentials midway between those of the film's equilibria with its two neighbouring solids. In rev-vdW-DF2's tests of this slab with Cl, CO and an adatom, a finer k-mesh than the energies' moved an energy of adsorption by up to 0.02 eV (1.2%), and more held layers by 0.05 eV (3.8%), where the percentages are of those energies' mean size. The film is taken to be this form of the crystal, though it may grow in another, or be amorphous.", "method": "Plane-wave PAW DFT in our DFT code. rev-vdW-DF2 made the structures and vibrations, from starts that learned potentials proposed, and r²SCAN+rVV10, optB88-vdW and RPBE are single points on those structures. optB88-vdW is close kin to rev-vdW-DF2, so their agreement shows little. RPBE has no dispersion, so it binds large fragments too weakly, to the slab and to each other. A star marks what is adsorbed. Energies are electronic, with no zero-point energy unless they say so. PET-MAD ran with D3 dispersion. The slab is Rh48Si48, with its lowest 48 atoms held, in a cell of 1.58 nm² by 25 Å, with a dipole correction. Its k-mesh is 2×2 shifted for structures and 2×2 shifted for energies, which are extrapolated from a Gaussian smearing of 0.2 eV. Each energy had a search for lower electronic states. rev-vdW-DF2's also tested for a magnet, and the other methods have spin only where it found one. In a bond or a structure the slab's atoms are marked (s) and the layer's (l), and z is from the slab's highest atom under the layer alone. Atoms count as bonded within 1.22 times the sum of their covalent radii plus 0.1 Å, and hollows of different stacking aren't told apart. Wavenumbers are with the slab held still, so by the reduced mass the stretch of a bond to one of its atoms is too low, by up to about half where that atom is much the lighter. The layer is held still too, so the stretch of a heavy atom's bond to one of its light atoms can be several times too low. The layer's copies are spectators, and whatever the equation names is added to them. Every structure has that same count, which stay whole on the slab but are arranged anew, and its energy is taken against the layer alone, as its own search arranged it, which needn't be the lowest way. What is added can squeeze the spectators into the rest of a small cell, which can cost more than on a wide face at this coverage. Only a metal atom that is added, bare or in a complex, may bond to spectators, and not if one of its ligands is their like. Any other bond to one counts as another species, and so as another step. Whether such a layer would form, or last at a process's temperature, isn't tested here.", "the_layer_alone_in_rev-vdW-DF2": {"copies_by_their_bonds": {"F to 1 Si": 20, "F to 1 Rh and 1 Si": 10}, "copies_under_a_slab_atom": 4, "it_rebuilds_the_face": "It moves atoms of the slab by up to about 1.7 Å."}, "known_errors": ["Against 9 binding energies of H, O and small molecules on Ru, Rh and Ir, derived from measurements, the mean absolute error was 0.33 eV (29% of the mean size) in rev-vdW-DF2, 0.49 (43%) in r²SCAN+rVV10, 0.33 (29%) in optB88-vdW and 0.29 (25%) in RPBE. In rev-vdW-DF2, all of them were too strong. RPBE's error is mostly that of NH₃ and two alkanes, which it binds too weakly or not at all. In rev-vdW-DF2, 7 differences between them of over 0.2 eV (0.61 on average) were 25% off, and 100% had the right sign. So rev-vdW-DF2 missed our pass mark (0.2 eV and 25%, with differences under 50% off and 85% right in sign). Trends between faces are barely tested. No measured case had a halogen, a precursor or a large ligand, or was on Mo or a compound.", "That check is of clean faces. Among spectators only two values were checked, water's binding among O on Ru and CO's barrier to burning among O on Rh (with 0.44 of a layer, against the measured 0.5), and the mean absolute error was 0.18 eV (20% of the mean size) in rev-vdW-DF2, 0.33 (37%) in r²SCAN+rVV10, 0.18 (21%) in optB88-vdW and 0.27 (30%) in RPBE. These are too few for a pass.", "A lower arrangement may exist. A fragment that is no step's reactant has seldom had such a start.", "Of 161 random states and tops on covered faces, a search twice as long from another seed found one lower by over 0.1 eV for 29 (18%), by 1.12 eV at most, and only a higher one for 25. It found one for 1 of the 2 that had none.", "In 14 random cases with no spin in the narrower cells, VASP's r²SCAN+rVV10 gave the saddles' heights over their two ends within 0.008 eV of this program's on average (1.0% of their mean size), and 0.04 eV at worst."], "search": "The learned potential PET-MAD relaxed 120 starts, and then 96 changes to the lowest. Some were set aside, as one of the slab's atoms left its site (77 starts); two spectators came within bonding distance (7 starts); a spectator rose out of contact with the slab (7 starts); it bonded to a spectator (2 starts). Another learned potential relaxed the lowest again. DFT relaxed 3 of the proposed structures.", "reaction": "0.5 H2(g) → H*", "its_energy_eV": {"clean": {"rev-vdW-DF2": -0.29, "r²SCAN+rVV10": -0.37, "optB88-vdW": -0.31, "RPBE": -0.22}}, "in_rev-vdW-DF2": {"bonded": "H to 2 Rh", "bonded_on_the_clean_face": "H to 1 Si", "bonds_to_the_slab_Å": {"H1–Rh(s)": [1.73, 1.77]}, "bader_charge_e": -0.09, "work_function_eV": {"the_layer_alone": 7.28, "with_it": 7.38}, "wavenumbers_cm-1": "529 1155 1310", "to_the_nearest_spectators_Å": ["H1–F(l) 2.55", "H1–F(l) 2.80", "H1–F(l) 2.82"]}, "doubts": ["Some of these results are doubtful; see the notes after them."], "notes_on_the_results": {"doubts": ["H*, with the layer, moves an atom of the slab by about 2.17 Å, so it doesn't simply lie on the face as that was cut.", "In rev-vdW-DF2 2 of 3 starts of H* didn't stay as they were. The lowest of those moved an atom of the surface by 4.6 Å, 2.79 eV below the given state, which may be short-lived."]}, "run_times": ["a search for a fragment's layers with the learned potential PET-MAD (128 atoms): 7,575 s on 16 vCPUs (AMD EPYC).", "anneals by molecular dynamics, and relaxations with a learned potential, and not DFT (126 atoms): 137 s on one shared H100.", "relaxations with a learned potential, and not DFT, 2 runs (126 to 127 atoms): 7 to 9 s each on one shared H100.", "rev-vdW-DF2 relaxation of a slab in our DFT code, 5 runs (126 to 127 atoms): 136 to 1,150 s each on 16 vCPUs (AMD EPYC, Intel Xeon).", "rev-vdW-DF2 single point on a slab in our DFT code, with a search for lower electronic states, 6 runs (126 to 127 atoms): 42 to 1,023 s each on 16 vCPUs (AMD EPYC, Intel Xeon).", "a search for a fragment's poses with the learned potential PET-MAD (97 atoms): 116 s on 16 vCPUs (AMD EPYC).", "a search for a fragment's poses among spectators with the learned potential PET-MAD (127 atoms): 3,662 s on 16 vCPUs (Intel Xeon).", "r²SCAN+rVV10 single point on a slab in our DFT code, with a search for lower electronic states, 3 runs (126 to 127 atoms): 160 to 667 s each on 16 vCPUs (AMD EPYC, Intel Xeon).", "optB88-vdW single point on a slab in our DFT code, with a search for lower electronic states, 3 runs (126 to 127 atoms): 43 to 53 s each on 16 vCPUs (AMD EPYC, Intel Xeon).", "RPBE single point on a slab in our DFT code, with a search for lower electronic states, 3 runs (126 to 127 atoms): 33 to 51 s each on 16 vCPUs (AMD EPYC, Intel Xeon).", "rev-vdW-DF2 force constants of an adsorbate by finite differences in our DFT code (127 atoms): 164 s on 16 vCPUs (AMD EPYC)."]}